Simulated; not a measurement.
{"series": "Sb on Te's site in different crystals", "what_changes": "the host, in order of its band gap", "about": "These values are gathered from the members' own records, and the series may have further members that aren't given here. A pair of members is compared in the methods that have both. The methods disagree on it if two put it in opposite orders, each by more than any stated margin, and it's otherwise too close to tell if one is within that margin. Signs are counted likewise. A percentage is null where the mean size is within the margin. Agreement between methods doesn't show that they're right.", "quantities": [{"quantity": "the donor level, at which it stops being positive, in eV below the conduction-band bottom", "methods_and_checks": ["Each member is one guest atom in a supercell at one k-point, corrected for the cell's size, and usually by a larger cell in r²SCAN, which in narrow gaps has four. With VASP its structures were searched for in PBEsol and relaxed in r²SCAN, with rVV10 where that is named. The hybrids HSE06 and DD-RSH-CAM, in our DFT code, start mainly from those and from each other's, and r²SCAN's levels are set against HSE06's band edges, so the three aren't independent. Spin–orbit coupling is left out. Where an element has several sites, members may be on different ones. A value that isn't settled is left out, and the members' own records have further doubts. On 104 measured levels r²SCAN was 14% of the gap off on average, which passed our mark. It missed on 3d metals on a site and in Ge. On 105 measured levels HSE06 was 13% of the gap off on average, which passed our mark. It missed on 3d metals on a site, on interstitials and in Ge. On 98 measured levels DD-RSH-CAM was 16% of the gap off on average, which passed our mark. It missed on 3d metals on a site, on interstitials, in Ge, on single acceptors, on interstitial hydrogen and on 3d metals. The tests of the method as it's run here weren't blind: the calculation, and our rules for which values count, were refined after results on those cases had been seen, though nothing was fitted to them. In earlier blind tests against measurement, all three passed our mark on hydrogen and missed it on single donors, and r²SCAN passed it on 3d metals and missed it on single acceptors. A level in the gap is never negative, so the tally of signs says nothing here."], "members": [{"member": "Te (P3_121)", "note": "None was found in each method."}, {"member": "GeTe (R3m)", "note": "None was found in each method."}, {"member": "As2Te3 (C2/m)", "note": "It is (+1/−1) in r²SCAN+rVV10 and HSE06. None was found in DD-RSH-CAM.", "r²SCAN+rVV10": 0.69, "HSE06": 0.64}, {"member": "Bi2Te3 (R-3m)", "note": "It is (+1/−1) in r²SCAN+rVV10 and HSE06. None was found in DD-RSH-CAM.", "r²SCAN+rVV10": 0.8, "HSE06": 0.75}, {"member": "MoTe2 (P6_3/mmc)", "note": "None was found in r²SCAN+rVV10. None is counted, though there may be one, in HSE06 and DD-RSH-CAM."}, {"member": "CdTe (F-43m)", "note": "None is counted, though there may be one, in r²SCAN+rVV10 and HSE06.", "DD-RSH-CAM": 1.75}, {"member": "ZnTe (F-43m)", "note": "None is counted, though there may be one, in r²SCAN+rVV10 and HSE06. It has no larger supercell.", "DD-RSH-CAM": 2.75}, {"member": "Mg3CdTe4 (P-43m)", "r²SCAN+rVV10": 2.39, "HSE06": 2.19, "DD-RSH-CAM": 2.5}, {"member": "TeO2 (P4_12_12)", "note": "It is (+1/−1) in each method.", "r²SCAN": 2.94, "HSE06": 3.06, "DD-RSH-CAM": 3.41}], "agreement": {"margin": 0.05, "all methods": {"on_each_member's_sign": {"agree": 4, "disagree": 0}, "on_each_pair's_order": {"agree": 4, "disagree": 0}}, "DD-RSH-CAM against HSE06": {"on_each_member's_sign": {"agree": 2, "disagree": 0}, "on_each_pair's_order": {"agree": 1, "disagree": 0}, "mean_difference": 0.33, "mean_absolute_difference_as_percent_of_the_mean_size": 12.6, "mean_absolute_difference_in_changes_between_members_as_percent_of_their_mean_size": 4.6}, "r²SCAN+rVV10 against HSE06": {"on_each_member's_sign": {"agree": 3, "disagree": 0}, "on_each_pair's_order": {"agree": 3, "disagree": 0}, "mean_difference": 0.1, "mean_absolute_difference_as_percent_of_the_mean_size": 8.4, "mean_absolute_difference_in_changes_between_members_as_percent_of_their_mean_size": 9.7}}}, {"quantity": "the acceptor level, at which it turns negative, in eV above the valence-band top", "methods_and_checks": ["Each member is one guest atom in a supercell at one k-point, corrected for the cell's size, and usually by a larger cell in r²SCAN, which in narrow gaps has four. With VASP its structures were searched for in PBEsol and relaxed in r²SCAN, with rVV10 where that is named. The hybrids HSE06 and DD-RSH-CAM, in our DFT code, start mainly from those and from each other's, and r²SCAN's levels are set against HSE06's band edges, so the three aren't independent. Spin–orbit coupling is left out. Where an element has several sites, members may be on different ones. A value that isn't settled is left out, and the members' own records have further doubts. On 104 measured levels r²SCAN was 14% of the gap off on average, which passed our mark. It missed on 3d metals on a site and in Ge. On 105 measured levels HSE06 was 13% of the gap off on average, which passed our mark. It missed on 3d metals on a site, on interstitials and in Ge. On 98 measured levels DD-RSH-CAM was 16% of the gap off on average, which passed our mark. It missed on 3d metals on a site, on interstitials, in Ge, on single acceptors, on interstitial hydrogen and on 3d metals. The tests of the method as it's run here weren't blind: the calculation, and our rules for which values count, were refined after results on those cases had been seen, though nothing was fitted to them. In earlier blind tests against measurement, all three passed our mark on hydrogen and missed it on single donors, and r²SCAN passed it on 3d metals and missed it on single acceptors. A level in the gap is never negative, so the tally of signs says nothing here."], "members": [{"member": "Te (P3_121)", "note": "A hydrogen-like model gives it in each method.", "r²SCAN+rVV10": 0.0, "HSE06": 0.0, "DD-RSH-CAM": 0.0}, {"member": "GeTe (R3m)", "note": "A hydrogen-like model gives it in each method.", "r²SCAN+rVV10": 0.0, "HSE06": 0.0, "DD-RSH-CAM": 0.0}, {"member": "As2Te3 (C2/m)", "note": "It is (+1/−1) in r²SCAN+rVV10 and HSE06. A hydrogen-like model gives it in DD-RSH-CAM.", "r²SCAN+rVV10": 0.07, "HSE06": 0.09, "DD-RSH-CAM": 0.0}, {"member": "Bi2Te3 (R-3m)", "note": "It is (+1/−1) in r²SCAN+rVV10 and HSE06. A hydrogen-like model gives it in DD-RSH-CAM.", "r²SCAN+rVV10": 0.04, "HSE06": 0.11, "DD-RSH-CAM": 0.0}, {"member": "MoTe2 (P6_3/mmc)", "note": "A hydrogen-like model gives it in r²SCAN+rVV10. A spread carrier makes it less sure in HSE06 and DD-RSH-CAM.", "r²SCAN+rVV10": 0.08, "HSE06": 0.16, "DD-RSH-CAM": 0.19}, {"member": "CdTe (F-43m)", "note": "It rests on a trapped carrier's orbital in r²SCAN+rVV10.", "r²SCAN+rVV10": 0.53, "HSE06": 0.42, "DD-RSH-CAM": 0.6}, {"member": "ZnTe (F-43m)", "note": "It isn't settled in r²SCAN+rVV10. It has no larger supercell.", "HSE06": 0.46, "DD-RSH-CAM": 0.65}, {"member": "Mg3CdTe4 (P-43m)", "r²SCAN+rVV10": 0.99, "HSE06": 0.92, "DD-RSH-CAM": 1.22}, {"member": "TeO2 (P4_12_12)", "note": "It is (+1/−1) in each method.", "r²SCAN": 1.23, "HSE06": 1.13, "DD-RSH-CAM": 1.56}], "agreement": {"margin": 0.05, "all methods": {"on_each_member's_sign": {"agree": 5, "disagree": 0, "too_close_to_tell": 4}, "on_each_pair's_order": {"agree": 27, "disagree": 0, "too_close_to_tell": 9}}, "DD-RSH-CAM against HSE06": {"on_each_member's_sign": {"agree": 5, "disagree": 0, "too_close_to_tell": 4}, "on_each_pair's_order": {"agree": 28, "disagree": 0, "too_close_to_tell": 8}, "mean_difference": 0.103, "mean_absolute_difference_as_percent_of_the_mean_size": 40.4, "mean_absolute_difference_in_changes_between_members_as_percent_of_their_mean_size": 46.7}, "r²SCAN+rVV10 against HSE06": {"on_each_member's_sign": {"agree": 4, "disagree": 0, "too_close_to_tell": 3}, "on_each_pair's_order": {"agree": 15, "disagree": 0, "too_close_to_tell": 6}, "mean_difference": 0.00143, "mean_absolute_difference_as_percent_of_the_mean_size": 20.6, "mean_absolute_difference_in_changes_between_members_as_percent_of_their_mean_size": 23.7}}}, {"quantity": "formation energy from the elements at 0 K, with the Fermi level in mid-gap, in eV", "methods_and_checks": ["The guest comes from its element at 0 K, and any atom that it replaces returns to its own, so no compound limits their chemical potentials. The Fermi level is in the middle of HSE06's gap, and each method has its own lowest charge there. The elements have r²SCAN's structures and magnetic orders in each method, but for weak moments and moves worth under 0.05 eV, and any change that r²SCAN found in a larger supercell is added in each. Unless it's noted otherwise, the r²SCAN and rev-vdW-DF2 values are VASP's, shifted by our DFT code's difference from it on single points in r²SCAN. The HSE06 value comes from the same code and supercells as its levels, with no dispersion forces. The rev-vdW-DF2 value comes from single points in VASP on r²SCAN's structures and spins, at each charge within 0.5 eV of the lowest in r²SCAN. HSE06's and rev-vdW-DF2's formation energies haven't been checked against measurements."], "members": [{"member": "Te (P3_121)", "r²SCAN+rVV10": 0.14, "HSE06": 0.14, "rev-vdW-DF2": 0.15}, {"member": "GeTe (R3m)", "r²SCAN+rVV10": 0.32, "HSE06": 0.35, "rev-vdW-DF2": 0.35}, {"member": "As2Te3 (C2/m)", "r²SCAN+rVV10": 0.47, "HSE06": 0.44, "rev-vdW-DF2": 0.46}, {"member": "Bi2Te3 (R-3m)", "r²SCAN+rVV10": 0.75, "HSE06": 0.72, "rev-vdW-DF2": 0.65}, {"member": "MoTe2 (P6_3/mmc)", "r²SCAN+rVV10": 0.99, "HSE06": 0.88, "rev-vdW-DF2": 0.9}, {"member": "CdTe (F-43m)", "r²SCAN+rVV10": 1.56, "HSE06": 1.62, "rev-vdW-DF2": 1.41}, {"member": "ZnTe (F-43m)", "note": "It has no larger supercell.", "r²SCAN+rVV10": 1.1, "HSE06": 1.2, "rev-vdW-DF2": 0.98}, {"member": "Mg3CdTe4 (P-43m)", "r²SCAN+rVV10": 2.03, "HSE06": 2.02, "rev-vdW-DF2": 1.86}, {"member": "TeO2 (P4_12_12)", "r²SCAN": -0.7, "HSE06": -0.77, "rev-vdW-DF2": -0.68}], "agreement": {"margin": 0.1, "all methods": {"on_each_member's_sign": {"agree": 9, "disagree": 0}, "on_each_pair's_order": {"agree": 34, "disagree": 0, "too_close_to_tell": 2}}, "rev-vdW-DF2 against HSE06": {"on_each_member's_sign": {"agree": 9, "disagree": 0}, "on_each_pair's_order": {"agree": 34, "disagree": 0, "too_close_to_tell": 2}, "mean_difference": -0.0578, "mean_absolute_difference_as_percent_of_the_mean_size": 9.8, "mean_absolute_difference_in_changes_between_members_as_percent_of_their_mean_size": 13.4}, "r²SCAN+rVV10 against HSE06": {"on_each_member's_sign": {"agree": 8, "disagree": 0}, "on_each_pair's_order": {"agree": 27, "disagree": 0, "too_close_to_tell": 1}, "mean_difference": -0.00125, "mean_absolute_difference_as_percent_of_the_mean_size": 5.0, "mean_absolute_difference_in_changes_between_members_as_percent_of_their_mean_size": 9.6}}}]}